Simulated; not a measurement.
{"formula": "RbPdF3", "space_group": "Pm-3m", "property": "electric field gradients and quadrupole couplings", "method": {"name": "r²SCAN", "program": "dft", "known_error": "In our tests on 74 crystals, none a known magnet or with a U, 83 quadrupole couplings lay typically 10% from the measured ones, but small ones can be far off, and in four salts with nearly degenerate d orbitals Fe's Mössbauer splittings were mostly 1.6 to 3 times too large."}, "notes": ["The gradients are for atoms at rest. Vzz is the tensor's principal value of largest size.", "The gradients are those of the magnetic state, whose order, uneven filling of the orbitals or slight distortion can give a site a gradient or an asymmetry that the structure's symmetry forbids. Where it makes a site's atoms differ, the largest is given.", "The remaining notes are on the crystal's structure and ground state.", "r²SCAN can choose the wrong magnetic order, or give one to a crystal that really has none."], "caution": "The crystal's structure or ground state is in some doubt; see the notes after the results.", "values": {"sites": {"Rb": {"Vzz_1e21_V_per_m2": 0.0}, "Pd": {"Vzz_1e21_V_per_m2": 0.0}, "F": {"Vzz_1e21_V_per_m2": 14.9, "asymmetry": 0.0, "Vzz_axis": "along ⟨100⟩ (towards a neighbouring Pd)"}}}, "structure": {"cell": {"a": 4.3}, "sites": [["Rb", "1a", 0, 0, 0], ["Pd", "1b", 0.5, 0.5, 0.5], ["F", "3c", 0, 0.5, 0.5]], "relaxed_in": "r²SCAN", "starting_structure": "a calculated one from the Materials Project"}, "ground_state": {"method": "r²SCAN", "program": "dft", "energy_above_hull_meV_per_atom": 0, "magnetic_order": "antiferromagnetic"}, "notes_on_the_results": {"notes": ["Among the atoms of F, Vzz lies along 3 different directions.", "By Löwdin's projections, F's p orbital along the axis of Vzz holds 1.76 electrons, and the two across it 1.97 each on average. These counts move charge from anions to cations, so they compare only between sites with like neighbours, and to about 0.03 electron. In our tests such counts followed large changes of a gradient, but not always those of about 10%.", "The remaining notes are on the crystal's structure and ground state.", "Learned potentials relaxed some other structures of this formula and put them higher, and DFT didn't calculate them, so one may still be lower.", "Without a U, the gap in r²SCAN of a compound with moments on an open d shell can be several times too narrow."]}, "run_times": {"this_property": ["r²SCAN single point with electric field gradients (10 atoms, 6×6×6 k-mesh, spin-polarised): 14 s on 4 vCPUs (AMD EPYC).", "r²SCAN single point (10 atoms, 6×6×6 k-mesh, spin-polarised): 14 s on 4 vCPUs (AMD EPYC).", "Together these used 1.9 vCPU-minutes."]}}